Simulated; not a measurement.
{"property": "core-level binding energies and their shifts (XPS)", "surface": "bare Cu(111)", "species": "NH3 (ammonia), adsorbed whole. Its N is bonded to 1 Cu of the surface.", "structure_from": "r²SCAN+rVV10 in our DFT code relaxed it, after a search with a learned potential. It's the lowest structure found in which the adsorbate stays whole, and its reactions, which may lead lower, weren't searched for. In that functional it lies at -0.81 eV from the clean slab and the free adsorbate.", "series": ["Core levels after adsorption of the hydrides of C, N, O and F on bare Cu(111), changing the element", "Core levels after adsorption of the hydrides of group 15 on bare Cu(111), changing the element", "Core levels after adsorption of ammonia and the methylamines on bare Cu(111), changing the number of methyl groups", "Core levels after adsorption of ammonia and the primary amines, RNH2, on bare Cu(111), changing the group R", "Core levels after adsorption of NHx on bare Cu(111), changing the number of H", "Core levels after adsorption of NH3 on the close-packed faces of bare metals, changing the metal", "Core levels after adsorption of NH3 on bare Cu, changing the face", "Core levels after adsorption of NH3 on the metals, nitrides and oxides that meet in selective deposition, changing the surface"], "slab": "The slab was cut from the bulk crystal, with 4 atomic layers. The lowest 2 are held at the bulk's places. Here its cell has 64 Cu, N and 3 H in all, on 0.88 nm², which makes 1.14 of the added species per nm².", "definition": "A binding energy is the energy that takes one electron out of that atom's core shell, with the other electrons relaxed and the nuclei held, as in the main line of an X-ray photoelectron spectrum (XPS). It counts from the Fermi level. For a shift from a gas, the clean face's work function is added. A shift is this line less the other, so that a positive one is a higher binding energy. Its initial-state part is the change in the depth of the shell's Kohn–Sham level without a hole, and its final-state part is the rest, which is negative where the hole is better screened. Satellites, multiplets and vibrations are left out.", "method": "Plane-wave PAW DFT in VASP 6.6.1, in r²SCAN, RPBE and PBEsol, all on that one structure, with a cutoff of 450 eV, real-space projectors, Gaussian smearing of 0.15 eV, a shifted 4×4 mesh, and the Coulomb kernel cut off across the vacuum. The PAW files are Cu, N_GW and H. Each energy is the difference of two self-consistent total energies, with and without the hole (ΔSCF). The hole is spherical and has no spin, and the rest of the core is frozen. The runs have no spin. The electron goes to the Fermi level. Our own classical correction, for a charge and its mirror image with the calculated dipole, takes out the repulsion of the hole's periodic images. Charges are Bader's, from critic2, and count the hole's own. They're only a rough guide to a shift, since a hole makes its atom's basin swell, and the border between two atoms of one element moves easily. So a species' gain of Bader electrons overstates what the hole draws from the slab, most of all where its atom is bonded to the surface. A bond here is a distance within about 0.4 Å of the sum of two covalent radii.", "scale": "The calculation gives only differences, so each functional is made to match one measured line of each element, which no shift depends on: N 1s at 405.52 eV in NH3 gas (as given by Jana and Herbert, 2023); Cu 2p3/2 at 932.7 eV from the Fermi level in copper (as given by the X-Ray Data Booklet).", "known_errors": "Our lab check was on faces of metals, clean and with atoms or small molecules. r²SCAN missed 19 measured shifts of the substrate's own top atoms by 0.07 eV on average, or 20% of their mean size (RPBE by 0.06 eV and PBEsol by 0.06 eV), and by 0.1 at most, and had the right sign in 15 of the 15 of 0.2 eV or more. It missed 34 binding energies by 0.20 eV on average, or 0.05% (RPBE by 0.26 eV and PBEsol by 0.27 eV), and by 0.7 at most. In a change of those from one species or surface to another it missed by 0.29 eV, or 23% of the changes' mean size. That met our own marks. On the molecules by which we chose the PAW files, r²SCAN's shifts differed on average from those of all-electron PySCF, whose whole core relaxes, by 0.04 eV for N (1%; 8 molecules; 0.02 eV in the final-state part alone) and 0.09 eV for Cu (16%; 3 molecules; 0.10 eV in the final-state part alone). In tests on Al, Cu or Ru, a line moved by 0.02 eV on average and 0.07 at most with the holes twice as far apart, at the same coverage (6 holes, in PBEsol); by 0.01 eV on average and 0.02 at most with a finer k-mesh (6 holes, in PBEsol); by 0.04 eV on average and 0.14 at most with a cutoff of 600 eV and exact projectors (6 holes, in r²SCAN). At the top of a tall species the holes' distance moved one by 0.11 eV. No thicker slab of a metal was tested. No shift of a surface species from a free molecule was checked against measurements, and such a one also has the error of the face's vacuum level. The lines are for this coverage, and include the field of the species in the other cells. In three PBEsol tests outside metals, a quarter of the coverage moved a line by 0.14 to 0.37 eV, or 14 to 27% of the species' change to the vacuum level. A line also depends on its structure: bonds 0.02 Å shorter moved one molecule's Hf 4f by 0.22 eV.", "substrate": {"about": "Its own lines are of a hole in a supercell of 64 atoms of the bulk crystal, at the slab's calculated lattice. The scales' crystals have lattices of their own, so even a pure metal's line can differ a little from the one that sets its scale.", "binding_energy_eV": {"Cu 2p3/2": {"r²SCAN": 932.8, "RPBE": 932.81, "PBEsol": 932.81}}, "clean_face's_work_function_eV": {"r²SCAN": 4.85, "RPBE": 4.61, "PBEsol": 4.92}, "work_function_with_the_species_in_r²SCAN_eV": 3.84}, "lines": [{"line": "N 1s", "atom": "N1", "which_is": "N in NH3, bonded to 3 H, and to Cu of the surface", "atoms_like_it_with_itself": 1, "bond_lengths_ang": {"H": [1.01, 1.02, 1.02], "surface Cu": [2.08]}, "height_over_the_clean_face's_outermost_heavy_atom_ang": 2.2, "binding_energy_eV": {"r²SCAN": 400.03, "RPBE": 400.0, "PBEsol": 399.94}, "shifts": [{"from": "free NH3's N bonded to 3 H", "eV": {"r²SCAN": -0.63, "RPBE": -0.92, "PBEsol": -0.65}, "initial-state_part_in_r²SCAN_eV": 2.75, "final-state_part_in_r²SCAN_eV": -3.38}], "in_r²SCAN": {"bader_charge_without_and_with_the_hole_e": [-1.21, -1.4], "species'_gain_of_bader_electrons_with_the_hole": 0.49, "correction_for_the_hole's_images_already_included_eV": -0.02}}, {"line": "Cu 2p3/2", "atom": "Cu2", "which_is": "surface Cu bonded to 9 Cu, and to N of the species", "atoms_like_it_with_itself": 1, "bond_lengths_ang": {"Cu": "2.55 to 2.59", "species N": [2.08]}, "height_over_the_clean_face's_outermost_heavy_atom_ang": 0.1, "binding_energy_eV": {"r²SCAN": 932.52, "RPBE": 932.53, "PBEsol": 932.55}, "shifts": [{"from": "the substrate's own line", "eV": {"r²SCAN": -0.28, "RPBE": -0.28, "PBEsol": -0.27}, "initial-state_part_in_r²SCAN_eV": -0.19, "final-state_part_in_r²SCAN_eV": -0.09}], "in_r²SCAN": {"bader_charge_without_and_with_the_hole_e": [0.17, 0.67], "correction_for_the_hole's_images_already_included_eV": 0.0}}], "agreement_of_the_functionals": {"shifts_whose_sign_they_agree_on": 2, "shifts_whose_sign_they_disagree_on": 0, "their_mean_span": "0.15 eV, or 33% of the shifts' mean size"}, "clean_face's_top_atoms'_binding_energies_in_r²SCAN_eV": ["Cu bonded to 9 Cu, 0.0 Å deep: 932.48", "Cu bonded to 12 Cu, 2.0 Å deep: 932.77"], "structure": {"about": "In Å, with z along the outward normal. The atoms with lines are numbered, and the rest of the species and the slab's nearest atoms follow.", "cell_ang": [[10.07, 0.0, 0.0], [-5.035, 8.721, 0.0], [0.0, 0.0, 19.0]], "atoms": ["N1 0.00 0.00 0.00", "Cu2 0.01 0.00 -2.08", "H -0.78 -0.54 0.36", "H 0.86 -0.40 0.36", "H -0.08 0.95 0.36", "Cu -1.26 2.20 -2.26", "Cu 1.28 -2.20 -2.26", "Cu 2.55 -0.01 -2.26", "Cu 1.27 2.20 -2.26", "Cu -2.54 -0.01 -2.26", "Cu -1.27 -2.20 -2.26", "Cu -1.23 0.71 -4.24", "Cu 0.01 -1.44 -4.24", "Cu 1.26 0.71 -4.24"]}, "run_times": ["the ground state of a slab in VASP, in PBEsol and then RPBE and then r²SCAN (68 atoms): 2,077 s on 16 vCPUs (AMD EPYC).", "a core hole of a slab in VASP, in PBEsol and then RPBE and then r²SCAN, 2 runs (68 atoms): 1,562 to 1,623 s each on 16 vCPUs (AMD EPYC)."]}